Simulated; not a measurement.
{"formula": "Ca3N2", "space_group": "R-3c", "property": "quasiparticle band gap", "method": {"name": "G₀W₀ from r²SCAN, without phonons or spin–orbit coupling", "program": "dft", "known_error": "In our tests on 44 semiconductors without heavy atoms, none an oxide, G₀W₀ from r²SCAN missed the measured band gap by 0.15 eV on average, and was more often too wide."}, "notes": ["The DFT code gives the quasiparticle levels, and our own scripts extrapolate them in plane waves and k-points and interpolate them onto a denser mesh of k-points.", "Coordinates of k are in the reciprocal axes of the conventional cell.", "The remaining notes are on the crystal's structure and ground state.", "A real form can lie above another if it is made at high pressure or temperature. DFT can also misrank two forms, as r²SCAN puts rutile above anatase, and hcp Co above bcc."], "caution": "The crystal's structure or ground state is in some doubt; see the notes after the results.", "values": {"band_gap_eV": 1.87, "gap_type": "indirect", "valence_top_at": "zone-boundary point k = (0, 0.5, 1)", "conduction_bottom_at": "Γ", "least_direct_gap_eV": 1.94, "least_direct_gap_at": "Γ", "numerical_error_eV": 0.07, "quasiparticle_weight_at_valence_top": 0.71, "quasiparticle_weight_at_conduction_bottom": 0.77, "gap_between_the_same_states_in_r²SCAN_eV": 1.22, "gap_between_the_same_states_with_bare_exchange_eV": 7.7}, "measured": ["Measured on Ca3N2 (α, anti-bixbyite, Ia-3): band gap 1.55 eV."], "structure": {"cell": {"a": 6.162, "c": 16.507}, "sites": [["Ca", "18e", 0.2991, 0, 0.25], ["N", "12c", 0, 0, 0.1461]], "relaxed_in": "r²SCAN", "starting_structure": "a calculated one from the Materials Project"}, "ground_state": {"method": "r²SCAN", "program": "dft", "energy_above_hull_meV_per_atom": 17, "band_gap_eV": 1.22, "magnetic_order": "none"}, "notes_on_the_results": {"notes": ["On 64 k-points, with the screening and the empty bands cut off at 100 eV, G₀W₀'s gap is an unconverged 1.52 eV. Extrapolating the mesh, from 27 and 64 points, changes that by +0.03 eV. Extrapolating the basis, by runs with harder PAW files and cutoffs of up to 260 eV on a coarser mesh, and by a remainder that is fitted to higher cutoffs in small cells, changes it by +0.32 eV. The numerical error is about ±0.07 eV, mostly from the basis.", "The remaining notes are on the crystal's structure and ground state.", "The crystal lies 17 meV per atom above another structure of this formula, one from the Materials Project in space group Ia-3."]}, "run_times": {"this_property": ["G₀W₀@r²SCAN quasiparticle energies with their ground state, 5 runs (10 atoms): from 4 s (4 k-points, 451 bands, 100 eV screening cutoff) to 26 s (4 k-points, 1,762 bands, 260 eV screening cutoff) on 4 vCPUs (AMD EPYC), summing to 57 s.", "G₀W₀@r²SCAN quasiparticle energies with their ground state (10 atoms, 4×4×4 k-mesh, 451 bands, 100 eV screening cutoff): 10 s on 16 vCPUs (AMD EPYC).", "r²SCAN single point with band energies (10 atoms, 4×4×4 k-mesh, bands at 14 k-points): 5 s on 4 vCPUs (Intel Xeon 6975P-C).", "Together these used 6.8 vCPU-minutes."]}}